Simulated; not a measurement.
{"formula": "Zn2Ni3O8", "space_group": "C2/m", "property": "phonon spectrum", "method": {"name": "harmonic phonons by finite displacements in r²SCAN+U", "program": "The DFT code for the forces and phonopy 4.13 for the interpolation, with our own scripts for the force constants and sums", "known_error": "In our tests of r²SCAN on insulators without moments, the highest optical frequency at Γ, without any longitudinal shift, was typically 1.3% from the measured one (91 crystals) and the entropy at 298 K 1.2% (62), with nine in ten within about 6 and 4%, but one soft polar mode was 30% too low."}, "notes": ["The force constants are from frozen waves at 6 distinct wavevectors, on a superlattice that is at least 9 Å across.", "The LO–TO splitting is from Born charges and ε∞ found by perturbation theory with r²SCAN+U.", "The optical frequencies at Γ are without the shift of the longitudinal modes.", "On a superlattice under 10 Å across the displacements may be off by 5% or more, since it has few of the long waves on which they rest.", "The sums over the modes are given whether or not the crystal survives to each temperature, and leave out anharmonicity and thermal expansion.", "An instability between the calculated wavevectors could be missed, as could a weak one to a uniform strain.", "The Debye temperature is that of a Debye spectrum with the same mean frequency, and can lie far from the usual one, which rests on the sound waves.", "The dispersion's lines are in the reciprocal axes of the conventional cell, and run from Γ up to the wave that doubles the primitive cell. A point with * is interpolated, which is least sure for the lowest branches, and can make a real mode imaginary. At ζ = 0 the longitudinal modes have their shift for that direction. On a superlattice under 10 Å across, a low mode with * can be off by half or more, as one was in our test of HfVGe.", "Wavevectors q are in the reciprocal axes of the conventional cell.", "The remaining notes are on the crystal's structure and ground state.", "In a compound of low-spin Fe, Co or Ni without moments, the gap in r²SCAN+U can be too wide as well as too narrow."], "caution": "The crystal's structure or ground state is in some doubt; see the notes after the results.", "structure": {"cell": {"a": 9.675, "b": 5.577, "c": 4.802, "beta": 103.52}, "sites": [["Zn", "4i", 0.2908, 0, 0.8847], ["Ni", "2a", 0, 0, 0], ["Ni", "4h", 0, 0.2516, 0.5], ["O", "4i", 0.1011, 0, 0.3791], ["O", "4i", 0.392, 0, 0.5816], ["O", "8j", 0.1132, 0.2262, 0.8712]], "relaxed_in": "r²SCAN+U (U = 2.4 eV on Ni)", "starting_structure": "a calculated one from the Alexandria database"}, "values": {"has_imaginary_modes": false, "highest_frequency_cm-1": 730, "optical_frequencies_at_gamma_cm-1": [135, 173, 176, 188, 192, 214, 258, 268, 303, 311, 313, 356, 362, 370, 428, 432, 471, 484, 493, 529, 534, 535, 540, 570, 576, 582, 582, 598, 602, 615, 629, 629, 637, 660, 702, 704], "highest_longitudinal_frequency_at_gamma_cm-1": 722, "frequencies_at_zone_boundary_cm-1": {"q = (1, 0, 0)": [50, 51, 128, 136, 153, 186, 193, 205, 209, 214, 253, 307, 310, 318, 356, 364, 392, 429, 436, 464, 494, 497, 526, 526, 536, 537, 555, 568, 571, 579, 588, 600, 616, 617, 645, 646, 687, 708, 730], "q = (1, 0, 1/2)": [107, 116, 124, 152, 155, 170, 173, 203, 212, 239, 278, 283, 308, 309, 333, 340, 353, 429, 441, 464, 491, 514, 518, 522, 542, 544, 557, 561, 573, 577, 581, 613, 622, 625, 640, 670, 682, 713, 715], "q = (1/2, 1/2, 0)": [108, 122, 128, 133, 149, 173, 173, 191, 216, 239, 286, 290, 290, 302, 356, 380, 385, 413, 424, 443, 488, 518, 524, 541, 542, 556, 560, 566, 574, 589, 597, 605, 632, 638, 646, 665, 672, 681, 702], "q = (1/2, 1/2, 1/2)": [114, 126, 126, 161, 164, 174, 190, 208, 216, 249, 263, 268, 298, 334, 342, 349, 361, 385, 426, 466, 489, 507, 530, 539, 549, 551, 555, 581, 593, 594, 604, 606, 616, 622, 650, 650, 684, 687, 694], "q = (0, 0, 1/2)": [120, 123, 130, 136, 149, 168, 191, 211, 216, 219, 253, 278, 310, 319, 334, 346, 365, 427, 434, 488, 491, 496, 519, 524, 538, 543, 555, 556, 588, 602, 605, 606, 616, 638, 641, 660, 664, 696, 712]}, "dispersion_cm-1": {"(ζ, 0, 0)": {"ζ = 0": [0, 0, 0, 135, 173, 187, 188, 192, 234, 258, 286, 303, 311, 313, 356, 362, 370, 430, 432, 471, 492, 493, 529, 534, 535, 541, 570, 577, 582, 582, 598, 602, 615, 629, 630, 649, 660, 702, 717], "ζ = 1/2*": [20, 40, 114, 133, 150, 168, 193, 199, 230, 241, 267, 308, 311, 313, 356, 363, 382, 431, 432, 467, 494, 495, 527, 529, 535, 540, 566, 571, 573, 583, 593, 599, 615, 623, 639, 645, 676, 704, 724], "ζ = 1": [50, 51, 128, 136, 153, 186, 193, 205, 209, 214, 253, 307, 310, 318, 356, 364, 392, 429, 436, 464, 494, 497, 526, 526, 536, 537, 555, 568, 571, 579, 588, 600, 616, 617, 645, 646, 687, 708, 730]}, "(0, ζ, 0)": {"ζ = 0": [0, 0, 0, 135, 176, 181, 188, 192, 214, 258, 268, 303, 311, 316, 356, 362, 370, 428, 432, 471, 484, 493, 529, 535, 536, 540, 570, 576, 582, 583, 598, 608, 629, 629, 637, 660, 685, 702, 704], "ζ = 1/2*": [87, 116, 130, 139, 156, 167, 173, 193, 229, 235, 285, 285, 292, 304, 358, 380, 385, 414, 419, 444, 487, 517, 526, 534, 550, 553, 560, 566, 574, 591, 591, 604, 636, 636, 657, 660, 669, 683, 700], "ζ = 1": [50, 51, 128, 136, 153, 186, 193, 205, 209, 214, 253, 307, 310, 318, 356, 364, 392, 429, 436, 464, 494, 497, 526, 526, 536, 537, 555, 568, 571, 579, 588, 600, 616, 617, 645, 646, 687, 708, 730]}, "(0, 0, ζ)": {"ζ = 0": [0, 0, 0, 135, 173, 187, 188, 192, 215, 258, 269, 303, 311, 313, 356, 362, 370, 428, 432, 471, 485, 493, 529, 534, 535, 541, 570, 582, 582, 598, 602, 606, 615, 629, 634, 660, 677, 702, 708], "ζ = 1/4*": [58, 72, 120, 132, 164, 183, 188, 198, 224, 240, 259, 262, 310, 323, 346, 354, 402, 406, 433, 481, 485, 497, 514, 531, 536, 549, 565, 569, 587, 593, 606, 608, 611, 635, 637, 661, 670, 699, 710], "ζ = 1/2": [120, 123, 130, 136, 149, 168, 191, 211, 216, 219, 253, 278, 310, 319, 334, 346, 365, 427, 434, 488, 491, 496, 519, 524, 538, 543, 555, 556, 588, 602, 605, 606, 616, 638, 641, 660, 664, 696, 712]}}, "density_of_states": {"bin_width_cm-1": 40, "percent_of_modes": [0, 1, 4, 7, 8, 6, 4, 5, 5, 5, 5, 3, 6, 11, 11, 9, 6, 6, 0]}, "mean_frequency_cm-1": 422, "mean_frequency_by_element_cm-1": {"Zn": 178, "Ni": 375, "O": 501}, "debye_temperature_of_the_mean_frequency_K": 810, "widest_gap_cm-1": 0, "zero_point_energy_meV_per_atom": 78.5, "vibrational_free_energy_meV_per_atom": {"50 K": 78, "100 K": 78, "200 K": 71, "298 K": 59, "600 K": -12, "1000 K": -161}, "vibrational_entropy_J_per_K_mol_atoms": {"50 K": 0.6, "100 K": 3.0, "200 K": 9.1, "298 K": 15.1, "600 K": 29.4, "1000 K": 41.4}, "isochoric_heat_capacity_J_per_K_mol_atoms": {"50 K": 1.7, "100 K": 5.5, "200 K": 12.7, "298 K": 17.5, "600 K": 22.6, "1000 K": 24.1}, "isochoric_specific_heat_at_298_K_J_per_g_K": 0.523, "mean_on_site_force_constant_N_per_m": {"Zn": 146, "Ni": 592, "O": 259}, "rms_displacement_along_one_axis_at_298_K_Å": {"Zn": 0.077, "Ni": 0.057, "O": 0.072}, "rms_displacement_along_one_axis_at_0_K_Å": {"Zn": 0.041, "Ni": 0.033, "O": 0.051}, "rms_displacement_by_axis_at_298_K_Å": {"Zn": {"a": 0.075, "b": 0.073, "c": 0.079}, "Ni": {"a": 0.061, "b": 0.056, "c": 0.053}, "O": {"a": 0.075, "b": 0.071, "c": 0.071}}}, "ground_state": {"method": "r²SCAN+U", "program": "dft", "energy_above_hull_meV_per_atom": 81, "magnetic_order": "none"}, "notes_on_the_results": {"notes": ["The zone's boundary is listed only where a wave doubles the cell. The softest mode there has 57% of its kinetic energy on Ni and 37% on O, and moves the atoms mostly along b.", "The spectrum has no gap wider than 6 cm⁻¹.", "The remaining notes are on the crystal's structure and ground state.", "Learned potentials relaxed some other structures of this formula and put them higher, and DFT didn't calculate them, so one may still be lower."]}, "run_times": {"this_property": ["r²SCAN+U single point (13 atoms, 240 k-points): 25 s on 4 vCPUs (AMD EPYC).", "r²SCAN+U single point, 105 runs: from 10 s (13 atoms, 240 k-points) to 38 s (26 atoms, 120 k-points) on 16 vCPUs (AMD EPYC), summing to 40 min.", "r²SCAN+U DFPT permittivity and Born charges with their ground state (13 atoms, 216 k-points, 288-point k-mesh for the field's response in a reduced basis): 4.6 min on 16 vCPUs (AMD EPYC).", "phonopy, phonon spectrum and thermal properties from given force constants (13 atoms): 21 s on 4 vCPUs (Intel Xeon).", "phonopy, phonon density of states from given force constants (13 atoms): 10 s on 4 vCPUs (Intel Xeon).", "phonopy, phonon dispersion from given force constants (13 atoms): 2 s on 4 vCPUs (Intel Xeon).", "Together these used 12 vCPU-hours."]}}